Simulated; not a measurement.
{"formula": "Ti3Pt3Zn2", "space_group": "Immm", "property": "electric field gradients and quadrupole couplings", "method": {"name": "r²SCAN", "program": "dft", "known_error": "These runs use the DFT code's usual PAW data, as the ground state did."}, "notes": ["The gradients are for atoms at rest. Vzz is the tensor's principal value of largest size. A coupling is the size of eQVzz/h, for the isotope's tabulated quadrupole moment Q (Stone, IAEA, INDC(NDS)-0833, 2021). A site's number counts its element's sites in the structure's order.", "Spin–orbit coupling is left out, which can move the gradients at and beside Pt. In our tests it moved some heavy elements' by next to nothing, and Bi's in Bi₂Se₃ by over half.", "The gradients are those of the magnetic state, whose order, uneven filling of the orbitals or slight distortion can give a site a gradient or an asymmetry that the structure's symmetry forbids. Where it makes a site's atoms differ, the largest is given. An NQR line leaves out the hyperfine field of that order, which would split it.", "The remaining notes are on the crystal's structure and ground state.", "r²SCAN can give a metal moments that are too large, or that the real one lacks, and can choose the wrong order."], "caution": "Some of these results are doubtful; see the notes after them.", "structure": {"cell": {"a": 3.965, "b": 3.988, "c": 15.086}, "sites": [["Ti", "2a", 0, 0, 0], ["Ti", "4j", 0.5, 0, 0.3762], ["Pt", "2c", 0.5, 0.5, 0], ["Pt", "4j", 0.5, 0, 0.132], ["Zn", "4i", 0, 0, 0.2496]], "relaxed_in": "r²SCAN", "starting_structure": "a calculated one from the Alexandria database"}, "values": {"sites": {"Ti1": {"Vzz_1e21_V_per_m2": 0.99, "asymmetry": 0.22, "isotope": "49Ti", "quadrupole_coupling_size_MHz": 5.9, "highest_NQR_line_MHz": 1.26}, "Ti2": {"Vzz_1e21_V_per_m2": 2.57, "asymmetry": 0.31, "isotope": "49Ti", "quadrupole_coupling_size_MHz": 15.3, "highest_NQR_line_MHz": 3.25}, "Pt1": {"Vzz_1e21_V_per_m2": -10.4, "asymmetry": 0.62, "Vzz_axis": "along a"}, "Pt2": {"Vzz_1e21_V_per_m2": 7.18, "asymmetry": 0.27, "Vzz_axis": "along c"}, "Zn": {"Vzz_1e21_V_per_m2": -2.12, "asymmetry": 0.02, "isotope": "67Zn", "quadrupole_coupling_size_MHz": 6.25, "highest_NQR_line_MHz": 1.88}}}, "ground_state": {"method": "r²SCAN", "program": "dft", "energy_above_hull_meV_per_atom": 57, "magnetic_order": "antiferromagnetic"}, "notes_on_the_results": {"notes": ["By Löwdin's projections in the DFT code, Pt1's d orbitals hold 8.89 electrons, and dxy + dx²−y² − (dxz + dyz)/2 − dz² is +0.04, with z along the axis of Vzz; Pt2's d orbitals hold 9.06 electrons, and dxy + dx²−y² − (dxz + dyz)/2 − dz² is −0.02, with z along the axis of Vzz. These counts move charge from anions to cations, so they compare only between sites with like neighbours, and to about 0.03 electron. A positive imbalance makes Vzz more positive, but uneven p orbitals, which aren't counted, often outweigh it.", "The gradient at Pt1 and Pt2 is what is left of large parts that cancel.", "At Ti1, Ti2 and Zn, a coarser mesh of k-points may change the gradient by up to a quarter, or by 0.04 × 10²¹ V/m² where it is small.", "We haven't compared a gradient at Pt1 and Pt2 with measurement, so the known error doesn't cover it."]}, "run_times": {"this_property": ["r²SCAN single point with electric field gradients (16 atoms, 864 k-points, spin-polarised): 1.7 min on 16 vCPUs (Intel Xeon).", "r²SCAN single point with electric field gradients on a coarser k-mesh as a check (16 atoms, 450 k-points, spin-polarised): 87 s on 16 vCPUs (Intel Xeon).", "r²SCAN single point (16 atoms, 400 k-points, spin-polarised): 57 s on 16 vCPUs (AMD EPYC).", "Together these used 66 vCPU-minutes."]}}